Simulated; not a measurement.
{"formula": "Ti3Pd4Sn2", "space_group": "P-3m1", "property": "optical response and colour of a metal", "method": {"name": "r²SCAN", "program": "dft", "known_error": "In our tests on 21 metals, its reflectance near 633 nm missed the measured one by 4 percentage points in the median, but by 19 to 28 in copper, TiN and AuAl₂, and in an earlier test by 38 in VN."}, "notes": ["The spectrum is that of independent particles, without local fields or spin–orbit coupling. The free electrons' damping isn't calculated, but taken as 0.1 eV. The transitions between bands are smeared by 0.1 eV, and their lifetimes, which would smooth peaks and dips, are left out.", "A reflectance is a flat surface's at normal incidence, and the colour is that of its mirror reflection in daylight. They and ε are means over polarisations. The film is free-standing and has that mean ε, and the sunlight is AM1.5G. The sphere is far smaller than the wavelength, and a value for a range is a mean over photon energy.", "These are the figures of the magnetic order that is given, and can change much with that order. The plasma energy and colour can be far off if the moments are false.", "The lowest plasmon is taken as the first energy at which ε₁ rises through zero with an ε₂ under 2, or under 5 if that zero is sharp. The strongest peak of energy loss can lie far higher. Over 8 eV ε₁ often grazes zero, so the plasmon can be many eV wide, and another zero could have counted. Its energy hasn't been tested against measurement.", "The remaining notes are on the crystal's structure and ground state.", "r²SCAN can give a metal moments that are too large, or that the real one lacks, and can choose the wrong order."], "caution": "The crystal's structure or ground state is in some doubt; see the notes after the results.", "values": {"unscreened_plasma_energy_of_free_electrons_eV": 2.52, "least_unscreened_plasma_energy_over_polarisations_eV": 1.87, "polarisation_of_plasmon_and_onset": "across c", "lowest_plasmon_eV": 13.64, "interband_onset_eV": null, "reflectance_percent": {"450 nm": 47, "550 nm": 48, "633 nm": 49, "650 nm": 50}, "permittivity_at_633_nm": {"ε1": 3.7, "ε2": 18}, "interband_ε2": {"0.5 eV": 40, "0.75 eV": 35, "1 eV": 32, "1.25 eV": 30, "1.5 eV": 25, "2 eV": 17, "3 eV": 15, "5 eV": 9.2}, "colour_CIELAB": {"L*": 75, "a*": -1, "b*": 1, "C*": 2}, "sunlight_absorbed_by_an_opaque_piece_percent": 47, "daylight_through_a_10_nm_film_percent": 25, "width_of_hyperbolic_range_eV": 0.0, "absorption_of_a_small_sphere_in_water_um2_per_um3": {"400 to 700 nm": 13, "700 to 1350 nm": 4.7}, "mean_interband_ε2_from_800_to_2500_nm": 32}, "structure": {"cell": {"a": 4.513, "c": 8.472}, "sites": [["Ti", "1a", 0, 0, 0], ["Ti", "2d", "1/3", "2/3", 0.4329], ["Pd", "2c", 0, 0, 0.3355], ["Pd", "2d", "1/3", "2/3", 0.0923], ["Sn", "2d", "1/3", "2/3", 0.7723]], "relaxed_in": "r²SCAN", "starting_structure": "a calculated one from the Alexandria database"}, "ground_state": {"method": "r²SCAN", "program": "dft", "energy_above_hull_meV_per_atom": 51, "magnetic_order": "ferromagnetic", "kind_of_order_is_decided_in_this_method": false}, "notes_on_the_results": {"notes": ["The free electrons' plasma energy is 2.52 eV (2.8 across c and 1.9 along c). The plasmon is given for light polarised across c, where the crystal conducts best. That polarisation's ε₁ first rises through zero at 0.57 eV, but with an ε₂ of 42 that is too damped to count as a plasmon. The lowest zero that is sharp, or has little loss, is the plasmon at 13.64 eV.", "For light polarised across c, the ε₂ of the transitions between bands is already over 1 at 0.3 eV, the lowest energy that is looked at, so no onset is given. A clear window, in which it stays under 1 just above the plasmon, is looked for only where the plasmon lies under 5 eV.", "The absorption of a small sphere of it in water has no strong, clear peak between 0.5 and 5 eV, but rises to 57 μm² per μm³ by 5 eV. The sphere's plasmon needs ε₁ near −3.5 and a small ε₂.", "From 3.84 eV to 4.12 eV, ε₁ is negative for one polarisation and positive for another, and that is the widest of several such stretches. But to count as hyperbolic it has to be larger in size than ε₂ in both, and no such range is 0.05 eV wide. Within that stretch it comes nearest at 4.00 eV, where ε is −1.3 + 14i across c and 1.3 + 13i along c.", "The remaining notes are on the crystal's structure and ground state.", "The magnetic order is undecided, since the lowest states are too close to rank with confidence."]}, "run_times": {"this_property": ["r²SCAN single point with independent-particle optics (9 atoms, 864 k-points, 150 bands, k·p interpolation between the k-points, spin-polarised): 96 s on 16 vCPUs (AMD EPYC)."]}}